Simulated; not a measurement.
{"formula": "Ca8RhAu2", "space_group": "C2/m", "property": "relaxed structure and formation energy", "method": {"name": "r²SCAN", "program": "dft", "known_error": "On alloys and other crystals with few anions or none in our tests, it missed measured formation enthalpies by 0.05 eV per atom and volumes by 1.5% on average. Its competing phases and elements may have used any of our builds. Put on one zero, their energies agreed within 0.13 meV per atom in nine of ten, but about one magnetic run in fifty ended in another state."}, "notes": ["A learned potential took the relaxation's first steps, and DFT finished it. No distortion of lower symmetry was looked for, except any that an order of spins or orbitals brings, so the crystal may be unstable against one.", "The values with spin–orbit coupling rest on a further run, with no atom moved. All the others leave it out.", "The hull is built from a list of measured and predicted phases of these elements, in the same method. Most of those were relaxed by a learned potential and then loosely by DFT, which in a few left the potential's cell as it was.", "In our tests the cohesive energies of 22 transition metals missed by 0.4 eV per atom on average, and a compound carries its elements' errors in proportion.", "The states at the Fermi level are averaged over about 0.1 eV.", "A label such as Ca1 counts that element's sites, in the structure's order.", "The formation energy is relative to fcc Ca, fcc Rh and fcc Au.", "Our list of phases has no other structure of this formula, so none was compared."], "structure": {"cell": {"a": 22.169, "b": 4.215, "c": 7.722, "beta": 92.93}, "sites": [["Ca", "4i", 0.104, 0, 0.5239], ["Ca", "4i", 0.1245, 0, 0.0296], ["Ca", "4i", 0.2637, 0, 0.3008], ["Ca", "4i", 0.4931, 0, 0.7705], ["Rh", "2a", 0, 0, 0], ["Au", "4i", 0.336, 0, 0.6793]], "relaxed_in": "r²SCAN", "before_relaxation": {"source": "a calculated one from the Alexandria database", "space_group": "C2/m", "cell": {"a": 21.95, "b": 4.237, "c": 7.768, "beta": 92.11}, "sites": [["Ca", "4i", 0.1028, 0, 0.5239], ["Ca", "4i", 0.1262, 0, 0.0242], ["Ca", "4i", 0.2654, 0, 0.3033], ["Ca", "4i", 0.4923, 0, 0.77], ["Rh", "2a", 0, 0, 0], ["Au", "4i", 0.3361, 0, 0.6834]]}}, "values": {"formation_energy_eV_per_atom": -0.416, "energy_above_hull_meV_per_atom": 59, "cohesive_energy_eV_per_atom": 3.05, "band_gap_eV": 0.0, "states_at_fermi_level_per_eV_per_atom": 0.71, "unenhanced_sommerfeld_coefficient_mJ_per_K2_per_mol_of_atoms": 1.68, "density_g_per_cm3": 3.77, "volume_Å3_per_atom": 32.76, "magnetic_order": "none", "formation_energy_with_spin_orbit_eV_per_atom": -0.422, "band_gap_with_spin_orbit_eV": 0.0, "states_at_fermi_level_with_spin_orbit_per_eV_per_atom": 0.69, "dimensions_of_bonding": 3, "is_polar": false, "nearest_neighbours_Å": {"Ca–Rh": 2.75, "Ca–Au": 2.98}, "neighbours": {"Ca1": "2 Au at 2.98 Å (90° apart) and 9 Ca at 3.71 to 4.01 Å", "Ca2": "1 Rh at 2.76 Å, 2 Au at 3.17 Å and 3 Ca (1 at 3.64 and 2 at 3.75 Å)", "Ca3": "3 Au (2 at 3.06 and 1 at 3.26 Å) and 5 Ca (1 at 3.64 and 4 at 3.80 Å)", "Ca4": "2 Rh at 2.75 Å (100° apart), 1 Au at 3.52 Å and 7 Ca at 3.54 to 3.82 Å", "Rh": "6 Ca (4 at 2.75 and 2 at 2.76 Å) [octahedron, angles 80 to 100°]", "Au": "8 Ca at 2.98 to 3.52 Å"}, "lowest_mixture_of_other_formulas": [{"formula": "Ca5Au2", "space_group": "C2/c", "share_of_atoms": 0.636, "formation_energy_eV_per_atom": -0.573, "structure_is_from": "the Materials Project"}, {"formula": "Ca3Rh", "space_group": "Pnma", "share_of_atoms": 0.364, "formation_energy_eV_per_atom": -0.305, "structure_is_by_analogy": true}], "energy_above_that_mixture_meV_per_atom": 59}, "notes_on_the_results": {"notes": ["No moments survive from a start with parallel spins. The first, coarse run had moments, which died in the relaxation."]}, "run_times": {"relaxation_and_ground_state": ["The learned potential PET-MAD, first guess at the structure, which DFT may not use (11 atoms): 10 s on 4 vCPUs (Intel Xeon).", "r²SCAN single point, 2 runs (11 atoms): 28 s (135 k-points, light settings) and 53 s (36 k-points, spin-polarised) on 4 vCPUs (Intel Xeon).", "r²SCAN single point, 2 runs (11 atoms): 29 s (135 k-points, spin-polarised, light settings) and 33 s (288 k-points) on 16 vCPUs (Intel Xeon).", "r²SCAN relaxation (11 atoms, 135 k-points, spin-polarised, 5 steps): 61 s on 16 vCPUs (Intel Xeon).", "r²SCAN single point with band energies (11 atoms, 144 k-points, bands at 225 k-points): 25 s on 16 vCPUs (Intel Xeon).", "r²SCAN single point with density of states (11 atoms, 64 k-points, 512-point k-mesh for the density of states): 25 s on 16 vCPUs (Intel Xeon).", "r²SCAN+SOC single point with density of states (11 atoms, 64 k-points, 512-point k-mesh for the density of states): 1.9 min on 16 vCPUs (Intel Xeon).", "Together these used 82 vCPU-minutes."]}}